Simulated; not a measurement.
{"reaction": "Hf(NH2)(OMe)3 → Hf(NH2)(OMe)2 + OMe", "what": "Loss of OMe from amidotrimethoxohafnium as a radical, in the gas", "ligands": {"NH2": "amido", "OMe": "methoxo"}, "about": "Each species is calculated as one uncharged molecule in vacuum, in its lowest form found, whatever its form in a real solid, liquid or vapour. Molecules are chosen to fill series, and some have never been made.", "series": ["Loss of OMe from M(NH2)(OMe)3 as a radical, in the gas", "Loss of X from Hf(NH2)X3 as a radical, in the gas", "Loss of OMe from Hf(OMe)3Z as a radical, in the gas"], "method": {"program": "The DFT code, in Gaussian basis sets, with all electrons and scalar relativity (X2C).", "structures": "Shapes, conformers and spins were searched with the learned potential OrbMol-v2. The lowest few of each spin were then relaxed in PBE0-D3(BJ), which also gave the harmonic vibrations. That used x2c-TZVPPall on C and H, and the energies' basis on other atoms.", "energies": "Single points on those structures, each with a search for lower electronic states, in x2c-TZVPPall (quadruple zeta from K on) with added diffuse functions, and with no counterpoise correction. Open shells are unrestricted, and so is a singlet where that lowers it. Each species has the spin that is lowest in ωB97M-V, which is the main method. ωB97M(2) is a double hybrid. Its second-order term can fail badly for a partly filled d shell, above all in the first row.", "CCSD(T)": "On restricted Hartree–Fock orbitals, in x2c-TZVPPall, plus MP2's change on going to x2c-QZVPPall with added diffuse functions. Hf to Hg instead have cc-pwCVTZ-PP and cc-pwCVQZ-PP, with core potentials. The valence is correlated, with any shells just under it, and the rest is frozen. It isn't extrapolated to a complete basis.", "thermal_terms": "An ideal gas at 1 bar, of rigid rotors with PBE0-D3(BJ)'s unscaled harmonic vibrations. The entropy of modes under about 100 cm⁻¹ is damped by Grimme's formula. Only one conformer counts, so entropies and free energies of floppy molecules are rough. All the methods share these terms, and the spin–orbit shift.", "charges_and_bond_orders": "Intrinsic charges and spin populations come from the DFT code's own form of intrinsic atomic orbitals, and bond orders are Wiberg–Mayer indices in similar orbitals.", "spin_orbit_coupling": "Its shift is that of self-consistent two-component PBE0, in a triple-zeta basis with spin–orbit core potentials on heavy atoms. A light degenerate radical has its first-order lowering instead, and a free F, Cl or Br atom has its hydride's shift plus that lowering (an atom's from the DFT code's built-in PBE atom)."}, "check_against_measurements": "This reaction counts as unchecked, as the check had too few cases like it. On 30 measured transition metals' bond enthalpies (nearly all to F, Cl or methyl, and none of them to Zr or Hf), ωB97M-V is off by a mean of 18 kJ/mol (4.8%), and passes the marks that were set beforehand.", "check_of_the_search": "Of 139 random reactions that were searched again, with 2.5 times the effort and other random starts, 0 of 263 species and 2 of 32 saddles came out over 4 kJ/mol lower. The largest fall in a barrier was 41 kJ/mol (13%). The reaction enthalpies moved by a mean of 0.1 kJ/mol (0.04%). That leaves out 1 whose repeat hadn't ended.", "products_less_reactants": {"enthalpy_at_298_K_kJ_per_mol": {"ωB97M-V": 483.3, "PBE0-D3(BJ)": 462.4, "r²SCAN-D4": 459.5, "ωB97M(2)": 486.4, "CCSD(T)": 496.4}, "agreement": "The 5 values agree on its sign. They span 37 kJ/mol, or 8% of ωB97M-V's.", "its_parts_kJ_per_mol": {"ωB97M-V electronic energy": 496.6, "spin–orbit shift": -0.8, "PBE0-D3(BJ) zero-point energy": -12.5, "heating to 298 K": 0.0}, "PBE0-D3(BJ)_entropy_at_298_K_J_per_mol_K": 158, "ωB97M-V_Gibbs_energy_at_1_bar_kJ_per_mol": {"298 K": 436, "500 K": 401, "700 K": 365}, "D3(BJ)_dispersion's_part_of_PBE0's_value_kJ_per_mol": 7.2}, "the_broken_bond_in_PBE0-D3(BJ)": {"ligand": "OMe", "distances_Å": {"Hf–O": 1.919}, "bond_order": 0.96, "relaxed_force_constant_N_per_m": 387, "ligand's_intrinsic_charge_e": -0.4, "ligand's_Bader_charge_e": -0.68, "electronic_energy_to_part_the_unrelaxed_fragments_kJ_per_mol": 504, "their_relaxation_afterwards_kJ_per_mol": {"the rest": -24, "the ligand": -4}}, "ceilings_on_the_rate": {"method": "A rough ceiling, as no path was searched: the equilibrium constant, times the rate at which the two products would rejoin if every collision of hard spheres 5 Å across did so, and at most kT/h. A barrier to rejoining, a change of spin or the need to line up makes the real rate lower, perhaps by powers of ten. It's the forward rate alone, in the high-pressure limit, so a small molecule at a reactor's pressure can be far slower, and a surface far faster. The rates aren't checked against measurements, and an error of 10 kJ/mol changes one 8-fold at 300 °C. The methods share their entropies, whose error can be tenfold too, and isn't in the spread.", "200 °C": {"log10_of_the_rate_per_s": {"ωB97M-V": -34.9, "PBE0-D3(BJ)": -32.6, "r²SCAN-D4": -32.3, "ωB97M(2)": -35.3, "CCSD(T)": -36.4}, "spread_across_methods_in_powers_of_ten": 4.1, "in_ωB97M-V": {"set_by": "the products' parting", "ΔH_kJ_per_mol": 482, "log10_of_the_prefactor_of_exp(−ΔH/RT)_per_s": 18.3}}, "300 °C": {"log10_of_the_rate_per_s": {"ωB97M-V": -25.5, "PBE0-D3(BJ)": -23.6, "r²SCAN-D4": -23.4, "ωB97M(2)": -25.8, "CCSD(T)": -26.7}, "spread_across_methods_in_powers_of_ten": 3.4, "in_ωB97M-V": {"set_by": "the products' parting", "ΔH_kJ_per_mol": 481, "log10_of_the_prefactor_of_exp(−ΔH/RT)_per_s": 18.3}}, "400 °C": {"log10_of_the_rate_per_s": {"ωB97M-V": -18.9, "PBE0-D3(BJ)": -17.3, "r²SCAN-D4": -17.1, "ωB97M(2)": -19.2, "CCSD(T)": -19.9}, "spread_across_methods_in_powers_of_ten": 2.9, "in_ωB97M-V": {"set_by": "the products' parting", "ΔH_kJ_per_mol": 480, "log10_of_the_prefactor_of_exp(−ΔH/RT)_per_s": 18.3}}}, "species": [{"species": "Hf(NH2)(OMe)3", "name": "amidotrimethoxohafnium", "formula": "C3H11HfNO3", "spin": "singlet", "starts_relaxed": {"by the learned potential": 32, "by DFT, until clearly higher": 1}, "in_PBE0-D3(BJ)": {"bonds_to_the_centre": [{"ligand": "NH2", "count": 1, "distances_Å": {"Hf–N": 2.037}, "bond_order": 0.99, "relaxed_force_constant_N_per_m": 310, "ligand's_intrinsic_charge_e": -0.4}, {"ligand": "OMe", "count": 3, "distances_Å": {"Hf–O": 1.919}, "bond_order": 0.96, "relaxed_force_constant_N_per_m": 387, "ligand's_intrinsic_charge_e": -0.4}], "angles_degrees": {"N–Hf–O": [107, 111], "O–Hf–O": [109, 114]}, "centre's_charge_e": {"intrinsic": 1.56, "Bader": 2.65}, "dipole_moment_D": 0.33, "highest_filled_level_eV": -6.78, "orbital_gap_eV": 6.45, "zero_point_energy_kJ_per_mol": 388.9, "entropy_at_298_K_J_per_mol_K": 521, "strongest_harmonic_infrared_bands_[cm⁻¹,km/mol]": [[397, 163], [1224, 1352], [1270, 140], [3003, 374], [3068, 190]], "atoms_Å": "Hf 0.000 0.000 0.000; N -1.514 -0.311 1.326; H -2.369 0.224 1.385; H -1.540 -1.029 2.034; C -0.747 -1.784 -2.658; O -0.301 -0.987 -1.618; H -1.636 -2.353 -2.366; H -1.005 -1.175 -3.531; H 0.029 -2.496 -2.961; C 2.854 -1.064 1.241; O 1.602 -0.638 0.829; H 3.551 -0.222 1.310; H 3.270 -1.795 0.540; H 2.794 -1.535 2.228; C 0.167 3.181 -0.829; O 0.017 1.870 -0.408; H -0.180 3.875 -0.056; H 1.216 3.408 -1.043; H -0.414 3.367 -1.739"}}, {"species": "Hf(NH2)(OMe)2", "name": "amidodimethoxohafnium", "formula": "C2H8HfNO2", "spin": "doublet", "⟨S²⟩_in_ωB97M-V": 0.751, "starts_relaxed": {"by the learned potential": 32, "by DFT, until clearly higher": 1}, "in_PBE0-D3(BJ)": {"bonds_to_the_centre": [{"ligand": "NH2", "count": 1, "distances_Å": {"Hf–N": 2.023}, "bond_order": 1.07, "relaxed_force_constant_N_per_m": 316, "ligand's_intrinsic_charge_e": -0.37}, {"ligand": "OMe", "count": 2, "distances_Å": {"Hf–O": 1.908}, "bond_order": 1.02, "relaxed_force_constant_N_per_m": 407, "ligand's_intrinsic_charge_e": -0.37}], "angles_degrees": {"N–Hf–O": [116], "O–Hf–O": [128]}, "centre's_charge_e": {"intrinsic": 1.12, "Bader": 2.02}, "centre's_intrinsic_spin_population": 1.04, "dipole_moment_D": 0.5, "highest_filled_level_eV": -4.34, "orbital_gap_eV": 3.1, "zero_point_energy_kJ_per_mol": 280.9, "entropy_at_298_K_J_per_mol_K": 445, "strongest_harmonic_infrared_bands_[cm⁻¹,km/mol]": [[620, 106], [1217, 690], [1250, 202], [3012, 222], [3080, 132]], "atoms_Å": "Hf 0.000 0.000 0.000; N 1.196 -1.364 -0.897; H 1.094 -2.368 -0.852; H 2.004 -1.159 -1.468; C -2.555 -1.027 1.799; O -1.453 -0.699 1.021; H -3.484 -0.825 1.256; H -2.566 -0.445 2.726; H -2.537 -2.089 2.061; C 0.631 3.206 -0.380; O 0.453 1.833 -0.279; H -0.250 3.681 -0.822; H 1.496 3.435 -1.010; H 0.800 3.649 0.607"}}, {"species": "OMe", "name": "methoxyl radical", "formula": "CH3O", "smiles": "C[O]", "spin": "doublet", "⟨S²⟩_in_ωB97M-V": 0.754}], "run_times": ["search over shapes, conformers and spins, with the learned potential OrbMol-v2, 3 runs (5 to 19 atoms): 16 to 94 s each on 4 vCPUs (AMD EPYC).", "PBE0-D3(BJ) relaxations and vibrations, in the DFT code, 2 runs (14 to 19 atoms): 223 to 274 s each on 8 vCPUs (AMD EPYC).", "single points in four functionals, with PBE0's charges and bond orders, in the DFT code, 2 runs (14 to 19 atoms): 91 to 150 s each on 8 vCPUs (AMD EPYC).", "PBE0-D3(BJ) relaxations and vibrations, in the DFT code (5 atoms): 26 s on 4 vCPUs (AMD EPYC).", "single points in four functionals, with PBE0's charges and bond orders, in the DFT code (5 atoms): 17 s on 4 vCPUs (AMD EPYC).", "PBE0 single points without and with spin–orbit coupling, in the DFT code (19 atoms): 9 s on 8 vCPUs (AMD EPYC).", "CCSD(T) in a triple-zeta basis, and MP2 in a quadruple-zeta one, in the DFT code (19 atoms): 385 s on 32 vCPUs (AMD EPYC).", "PBE0 single points without and with spin–orbit coupling, in the DFT code, 2 runs (5 to 14 atoms): 7 to 119 s each on 4 vCPUs (AMD EPYC).", "CCSD(T) in a triple-zeta basis, and MP2 in a quadruple-zeta one, in the DFT code (14 atoms): 1,453 s on 16 vCPUs (AMD EPYC).", "CCSD(T) in a triple-zeta basis, and MP2 in a quadruple-zeta one, in the DFT code (5 atoms): 16 s on 4 vCPUs (AMD EPYC).", "PBE0-D3(BJ) single points of the two unrelaxed fragments, in the DFT code (14 atoms): 14 s on 8 vCPUs (AMD EPYC)."]}